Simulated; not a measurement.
{"formula": "PdCuZn", "space_group": "P2_1/m", "property": "plasma frequency and Fermi velocity", "method": {"name": "r²SCAN", "program": "The DFT code and BoltzTraP2 26.3.1", "known_error": "In our tests on 28 metals, its plasma frequencies missed the measured ones by 13% in the median and were mostly too high, most of all in the magnets Fe and FeSn, at 1.7 and 2.6 times the measured."}, "notes": ["BoltzTraP2 interpolated the bands from 5200 irreducible k-points. The sums over the Fermi surface are at 300 K, without spin–orbit coupling. The plasma frequency is Drude's, unscreened. All electrons are taken to have one mean free path λ, which isn't calculated. Correlations that make electrons heavier are left out."], "structure": {"cell": {"a": 4.554, "b": 4.374, "c": 4.617, "beta": 120}, "sites": [["Pd", "2e", 0.1813, 0.25, 0.489], ["Cu", "2e", 0.5053, 0.25, 0.1511], ["Zn", "2e", 0.8341, 0.25, 0.8236]], "relaxed_in": "r²SCAN", "starting_structure": "a calculated one from the Alexandria database"}, "values": {"plasma_frequency_eV": 7.4, "rms_fermi_velocity_1e5_m_per_s": 9.1, "resistivity_times_mean_free_path_1e-16_ohm_m2": 8.4, "lowest_plasma_frequency_eV": 7.27, "highest_plasma_frequency_eV": 7.54, "resistivity_times_mean_free_path_along_best_axis_1e-16_ohm_m2": 7.99, "resistivity_times_mean_free_path_along_worst_axis_1e-16_ohm_m2": 8.75}, "ground_state": {"method": "r²SCAN", "program": "dft", "energy_above_hull_meV_per_atom": 105, "magnetic_order": "none"}, "notes_on_the_results": {"notes": ["The plasma frequency is 7.54 eV along b, 7.39 at 7° from [101] and 7.27 at 6° from [10−1], with a root mean square of 7.40. On their own k-mesh, these sums have 0.34 states per eV and atom at the Fermi level.", "The resistivity times λ is 7.99 × 10⁻¹⁶ Ω m² along b, 8.48 at 5° from the normal to the bc plane and 8.75 at 5° from c, with a harmonic mean of 8.40."]}, "run_times": {"this_property": ["r²SCAN single point with band energies (6 atoms, 630 k-points, bands at 260 k-points): 33 s on 4 vCPUs (Intel Xeon).", "r²SCAN single point with band energies, 10 runs (6 atoms, 630 k-points): from 9 s (bands at 320 k-points) to 18 s (bands at 1,300 k-points) on 16 vCPUs (Intel Xeon), summing to 2.4 min.", "BoltzTraP2, band interpolation and Boltzmann transport, 3 runs (6 atoms, 5 bands): from 11 s (260 irreducible k-points) to 37 s (1,998 irreducible k-points) on 4 vCPUs (AMD EPYC), summing to 61 s.", "BoltzTraP2, band interpolation and Boltzmann transport (6 atoms, 5 bands, 5,200 irreducible k-points): 69 s on 32 vCPUs (AMD EPYC).", "Together these used 82 vCPU-minutes."]}}